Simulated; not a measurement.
{"formula": "As2SeS2", "space_group": "P2_1/c", "property": "point defect", "of": {"defect": "S vacancy", "site": ["S", "4e", 0.3688, 0.6313, 0.3831]}, "method": {"name": "HSE06 supercell at one k-point, with the atoms held where r²SCAN+rVV10 left them after a search in PBEsol, and corrected for its size", "program": "VASP 6.6.1, with our DFT code for the band gap and the permittivities, and pydefect 0.10.1 for the correction", "known_error": "Seven anion vacancies' levels were 0.5 eV from measured ones on average."}, "notes": ["The remaining notes are on the crystal's structure and ground state.", "The gap in r²SCAN+rVV10 is typically 20 to 30% too narrow, by our tests."], "caution": "Some of these results are doubtful; see the notes after them.", "structure": {"cell": {"a": 4.483, "b": 9.459, "c": 11.922, "beta": 107.48}, "sites": [["As", "4e", 0.053, 0.1288, 0.2786], ["As", "4e", 0.288, 0.673, 0.9832], ["Se", "4e", 0.1803, 0.0825, 0.6633], ["S", "4e", 0.0603, 0.7044, 0.5987], ["S", "4e", 0.3688, 0.6313, 0.3831]], "relaxed_in": "r²SCAN+rVV10", "starting_structure": "a calculated one from the Materials Project"}, "values": {"host_band_gap_eV": 1.79, "stable_charges": [2, 0], "further_charges_may_be_stable": true, "transition_levels": [{"charges": "+2/0", "above_valence_band_eV": 0.45, "below_conduction_band_eV": 1.35}]}, "ground_state": {"method": "r²SCAN+rVV10", "program": "our DFT code", "energy_above_hull_meV_per_atom": 20, "magnetic_order": "none"}, "notes_on_the_results": {"notes": ["Charges from +2 to 0 were calculated, in a supercell of 60 atoms whose images lie 9.5 Å apart. There, at one mean-value k-point, away from Γ, VASP relaxed eight defect structures with PBEsol, and then, with r²SCAN+rVV10, the best at each charge that the defect held. A relaxation stops, often at its first step in the second functional, once it is predicted to gain under 4 meV more in the first or 8 meV in the second, and that gain is counted. One that runs out of steps may have up to 50 meV left. The size correction (after Kumagai and Oba) uses a static permittivity of 7.8 to 15.4 by axis. Of two sites it is on the one that is lowest at a charge of +2, by 0.05 eV in PBEsol. Its other charges were started only there, and on another site its levels may differ.", "VASP then ran HSE06 on three of the defect's structures and on the perfect cell, with the atoms held. Those are the states that were stable in r²SCAN or might become so, and the hybrid hasn't tested any other charge. The valence-band top is the perfect cell's highest level, moved by r²SCAN's step from its k-point to the true top, and the gap of 1.8 eV is HSE06's by our DFT code.", "As the Fermi level rises through the gap, the defect's charge seems to go from +2 to 0. (+2/0) lies 0.45 eV above the valence-band top and 1.35 eV below the conduction-band bottom. It takes more than one electron at once, but there the charge +1 lies 0.02 eV higher, so near that a negative U isn't shown. No negative state was found to be stable in the gap.", "Counting from the valence-band top, the study from r²SCAN+rVV10's energies, in the same gap, has (+2/0) at 0.44 eV.", "At a charge of +2, its 2 nearest As (at first 2.26 to 2.29 Å away) move by 0.5 to 0.8 Å outwards. At a charge of 0, its 2 nearest As (at first 2.26 to 2.29 Å away) move by up to 0.7 Å inwards.", "No run was made at a negative charge, since the search stops where PBEsol shows no level of the defect's own for more electrons, so such a state isn't ruled out.", "The study in r²SCAN has these doubts, which the hybrid hasn't tested. A separate search, for the crystal's doping limits, found this defect lower, with a formation energy at the valence-band top of 4.02 eV at a charge of −2, though perhaps on another site. So a stable charge or a level may be missing or wrong here.", "The remaining notes are on the crystal's structure and ground state.", "The crystal's relaxation moved far from the starting structure.", "The crystal lies 20 meV per atom above another structure of this formula, one from our own calculations in space group P2_1/c too but with its atoms arranged differently."]}, "run_times": {"this_property": ["Our DFT code, r²SCAN single point (20 atoms, 20 k-points): 13 s on 4 vCPUs (AMD EPYC).", "Our DFT code, r²SCAN single point (20 atoms, 84 k-points): 14 s on 16 vCPUs (AMD EPYC).", "Our DFT code, r²SCAN single point with band energies, 2 runs (20 atoms, 20 k-points): 9 s (bands at 19 k-points) and 15 s (bands at 63 k-points) on 16 vCPUs (AMD EPYC).", "Our DFT code, HSE06 single point with band energies (20 atoms, 45 k-points, bands at 2 k-points): 3.9 min on 32 vCPUs (AMD EPYC).", "Our DFT code, r²SCAN single point with band energies (20 atoms, 48 k-points, bands at 4 k-points): 9 s on 16 vCPUs (AMD EPYC).", "Our DFT code, r²SCAN DFPT Γ-point phonons, permittivity and Born charges with their ground state (20 atoms, 48 k-points, further k-points of its own for the field's response): 2.5 min on 16 vCPUs (AMD EPYC).", "pydefect, finite-size charge corrections, 9 runs: 2 to 4 s each on 4 vCPUs (AMD EPYC), summing to 26 s.", "Its runs, timed or not, include those on the perfect crystal, and the semilocal search for the defect's structures."]}}